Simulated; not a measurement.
{"formula": "HgSnBi2", "space_group": "Pmmn", "property": "relaxed structure and formation energy", "method": {"name": "r²SCAN+rVV10", "program": "dft", "known_error": "On compounds with a large volume per atom in our tests, it missed measured formation enthalpies by 0.06 eV per atom and volumes by 1.7% on average. Its competing phases and elements may have used any of our builds. Put on one zero, their energies agreed within 0.13 meV per atom in nine of ten, but about one magnetic run in fifty ended in another state."}, "notes": ["A learned potential took the relaxation's first steps, and DFT finished it. No distortion of lower symmetry was looked for, except any that an order of spins or orbitals brings, so the crystal may be unstable against one.", "The values with spin–orbit coupling rest on a further run, with no atom moved. All the others leave it out.", "The hull is built from a list of measured and predicted phases of these elements, in the same method. Most of those were relaxed by a learned potential and then loosely by DFT, which in a few left the potential's cell as it was.", "Without spin–orbit coupling, which lowers free atoms of Tl, Pb, Bi and Po, the cohesive energy is too high.", "The states at the Fermi level are averaged over about 0.1 eV.", "A label such as Bi1 counts that element's sites, in the structure's order.", "Our list of phases has no other structure of this formula, so none was compared."], "values": {"formation_energy_eV_per_atom": 0.095, "energy_above_hull_meV_per_atom": 95, "cohesive_energy_eV_per_atom": 2.23, "band_gap_eV": 0.0, "states_at_fermi_level_per_eV_per_atom": 0.43, "unenhanced_sommerfeld_coefficient_mJ_per_K2_per_mol_of_atoms": 1.01, "density_g_per_cm3": 10.53, "volume_Å3_per_atom": 29.06, "magnetic_order": "none", "formation_energy_with_spin_orbit_eV_per_atom": 0.087, "band_gap_with_spin_orbit_eV": 0.0, "states_at_fermi_level_with_spin_orbit_per_eV_per_atom": 0.44, "dimensions_of_bonding": 3, "is_polar": false, "nearest_neighbours_Å": {"Hg–Bi": 3.09, "Sn–Bi": 3.09}, "neighbours": {"Hg": "6 Bi (2 at 3.09, 2 at 3.28 and 2 at 3.32 Å) and 2 Hg at 3.32 Å", "Sn": "6 Bi (2 at 3.09, 2 at 3.26 and 2 at 3.28 Å) and 2 Sn at 3.32 Å", "Bi1": "4 Hg (2 at 3.09 and 2 at 3.28 Å), 2 Sn at 3.28 Å and 2 Bi at 3.32 Å", "Bi2": "4 Sn (2 at 3.09 and 2 at 3.26 Å), 2 Hg at 3.32 Å and 2 Bi at 3.32 Å"}, "lowest_mixture_of_other_formulas": [{"formula": "Bi", "share_of_atoms": 0.5}, {"formula": "Hg", "share_of_atoms": 0.25}, {"formula": "Sn", "share_of_atoms": 0.25}], "energy_above_that_mixture_meV_per_atom": 95}, "structure": {"origin_choice": 2, "cell": {"a": 3.323, "b": 6.172, "c": 11.335}, "sites": [["Hg", "2a", 0.25, 0.25, 0.1205], ["Sn", "2a", 0.25, 0.25, 0.6211], ["Bi", "2b", 0.25, 0.75, 0.1289], ["Bi", "2b", 0.25, 0.75, 0.6263]], "relaxed_in": "r²SCAN+rVV10", "before_relaxation": {"source": "a calculated one from the Alexandria database", "space_group": "Pmmn", "origin_choice": 2, "cell": {"a": 3.392, "b": 6.261, "c": 11.446}, "sites": [["Hg", "2a", 0.25, 0.25, 0.1166], ["Sn", "2a", 0.25, 0.25, 0.6184], ["Bi", "2b", 0.25, 0.75, 0.1331], ["Bi", "2b", 0.25, 0.75, 0.6299]]}}, "notes_on_the_results": {"notes": ["The formation energy is relative to solid Hg, grey Sn and rhombohedral Bi.", "No moments survive from a start with parallel spins."]}, "run_times": {"relaxation_and_ground_state": ["The learned potential PET-MAD, first guess at the structure, which DFT may not use (8 atoms): 10 s on 4 vCPUs (Intel Xeon).", "r²SCAN+rVV10 single point, 3 runs (8 atoms): from 9 s (162 k-points, light settings) to 13 s (162 k-points, spin-polarised, light settings) on 4 vCPUs (Intel Xeon 6975P-C), summing to 35 s.", "r²SCAN+rVV10 relaxation, 2 runs (8 atoms): 26 s (180 k-points, 9 steps) and 34 s (396 k-points, 7 steps) on 4 vCPUs (AMD EPYC 9R45).", "r²SCAN+rVV10 single point with band energies (8 atoms, 210 k-points, bands at 195 k-points): 22 s on 4 vCPUs (Intel Xeon 6975P-C).", "r²SCAN+rVV10 single point with density of states (8 atoms, 135 k-points, 1,080-point k-mesh for the density of states): 14 s on 4 vCPUs (AMD EPYC).", "r²SCAN+rVV10+SOC single point with density of states (8 atoms, 135 k-points, 1,080-point k-mesh for the density of states): 51 s on 16 vCPUs (Intel Xeon).", "Together these used 23 vCPU-minutes."]}}